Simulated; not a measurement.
{"subject": "Diffusion of one Fe adatom on W(100)", "series": ["Adatoms on W(100), in which the adatom changes", "Fe adatoms on metals' bcc (100) faces, in which the substrate's metal changes"], "substrate": "The cell has W₉₆ and one adatom, in 12.65 × 12.65 Å at 90°, and is 23.4 Å high. It was cut from the bcc crystal (a = 3.162 Å in r²SCAN+rVV10), and its lowest 32 atoms are held. The clean slab was relaxed in each semilocal method, also from one random shake, after which it distorted by up to 0.27 Å in r²SCAN+rVV10 (which lowers the cell by 1.60 eV). Each method keeps its own lowest structure, and the others' began from r²SCAN+rVV10's. No other reconstruction was tried, whatever the real face does.", "method": {"r²SCAN+rVV10": "Plane-wave PAW in the DFT code, with a cutoff of 510 eV (the middle of a smooth one), 3 × 3 k-points centred on Γ, Gaussian smearing of 0.15 eV extrapolated to zero, and a dipole correction. Spin is collinear, with a free moment. Each site and saddle is converged to 0.03 eV/Å on DFT's own forces, and each saddle's DFT curvature along its path is negative or nearly zero, unless a doubt says otherwise. Forces had an SCF tolerance of 1e-6 eV an atom, which is looser than the default. Each energy had the default, and the program's search for lower electronic states. In a magnetic slab that search keeps the order of the slab's moments.", "PBEsol": "Converged in the same way at its own lattice constant (-0.2%), with a cutoff of 420 eV. Its points began at r²SCAN+rVV10's, and it had no search of its own for other sites or paths.", "RPBE": "Converged in the same way at its own lattice constant (+1.1%), with a cutoff of 420 eV. r²SCAN+rVV10's points didn't give its barriers, so it had a search of its own, from those paths.", "search": "The learned potential PET-OMat-S v1.0.0, corrected to this case's 24 r²SCAN+rVV10 points, proposed the structures. From 9 unlike places it found 1 site and traced 2 paths between sites, and 3 exchanges with one surface atom, of which DFT followed the lowest if it came within about 0.6 eV of the hops. Every energy here is DFT's, but which sites a saddle joins, and the stability of each point in other directions, rest on that corrected potential. An exchange that DFT didn't follow can still end far below the adatom's lowest site.", "left_out": "The energies have no zero-point or thermal part, and no spin–orbit coupling. The cell is neutral, and the surface has no defects but those named."}, "known_errors": ["Against 87 measured barriers on flat faces, mostly of metals, r²SCAN+rVV10's median error is 26% (0.08 eV), more often too high than too low, which misses our mark of 20%. Between cases that share an adatom or a substrate and differ by over 0.1 eV, it has the right order in 169 of 186 pairs, with a mean error of 47% of the mean difference. The measurements have errors too, and those of different laboratories sometimes differ severalfold. On the 67 that all three have, the median errors are 25% in r²SCAN+rVV10, 26% in PBEsol and 19% in RPBE.", "Against 26 measured adsorption energies of metal atoms, nearly all on metals, r²SCAN+rVV10's median error is 26% (0.53 eV; always guessing the measured median gives 15%), and it binds too strongly in 21. That misses our mark of 10%.", "A harder search from other starts, begun on another potential, was made for 24 random cases of this sort. It changed none of 31 barriers by over 0.03 eV, and 2 more had a value in only one of the searches. Rearranged structures are only met by chance, and it met one over 0.1 eV below the usual search's lowest in 1 of those cases. In one its lowest site was 1.6 eV (20%) higher.", "In 15 random cases on flat metals, two more layers with a finer k-mesh and more vacuum changed barriers by a mean of 0.01 eV (2% of their mean size) and at most 0.03 eV, and adsorption energies by a mean of 0.04 eV (1% or less of their mean size) and at most 0.14 eV. In 1 case the larger cell gave no barrier. In one more the two cells' lowest sites were unlike structures, 2.8 eV apart.", "In 11 random cases on flat metals, a wider cell changed barriers by a mean of 0.01 eV (3% of their mean size) and at most 0.07 eV, and adsorption energies by a mean of 0.04 eV (1% of their mean size) and at most 0.11 eV. In one more the two cells' lowest sites were unlike structures, 1.1 eV apart."], "meanings": "An adsorption energy is from the clean slab and the free atom, and is negative where the atom binds. A barrier for hopping is the highest saddle on the lowest route that was found from the adatom's lowest site to a copy of it, less that site's energy. A structure counts as rearranged, and not as a site, if an atom of the slab has left its place, or if the adatom lies over 2 Å below where it would touch the slab from above (by covalent radii). In an exchange the adatom takes a surface atom's place, and that atom becomes the adatom. Its barrier also counts from the lowest site.", "doubts": ["Some of these results are doubtful; see the notes after them."], "energies_eV": {"barrier for hopping, in the easiest direction": {"r²SCAN+rVV10": 1.187, "PBEsol": 1.28, "RPBE": 1.082}, "barrier for hopping, in any other direction": {"r²SCAN+rVV10": 1.236, "PBEsol": 1.429, "RPBE": 1.082}, "barrier for exchange with a surface atom": {"RPBE": 1.682}, "adsorption energy": {"r²SCAN+rVV10": -4.926, "PBEsol": -5.651, "RPBE": -4.353}}, "agreement_between_methods": ["The barrier for hopping spans 0.198 eV among these 3 methods, or 17% of their mean size.", "The adsorption energy spans 1.298 eV among these 3 methods, or 26% of their mean size.", "They agree on the sign of each energy that more than one of them gives."], "rates_per_second": {"about": "At 25, 100, 250 and 400 °C, for crossing one copy of that saddle from the site that its barrier counts from, by transition-state theory with no tunnelling or recrossing. Every method takes r²SCAN+rVV10's prefactors, which treat the adatom alone, on a held slab, as a quantum harmonic oscillator. The prefactors haven't been checked against measurements, and an error of 0.1 eV in a barrier changes a rate 49-fold at 25 °C and 5.6-fold at 400 °C.", "hopping, in the easiest direction": {"prefactor": "4.9e12, 4.9e12, 4.8e12, 4.8e12 (from vibrations of 4.3, 4.5 and 5.5 THz at the site, and 4.1 and 5.4 THz across the saddle)", "r²SCAN+rVV10": "4.2e-8, 4.5e-4, 1.8e1, 6.2e3", "PBEsol": "1.1e-9, 2.5e-5, 2.3e0, 1.3e3", "RPBE": "2.5e-6, 1.2e-2, 1.8e2, 3.8e4", "fastest_over_slowest": "2.2e3, 4.7e2, 81, 30"}, "hopping, in any other direction": {"prefactor": "4.4e12, 4.4e12, 4.4e12, 4.4e12 (from vibrations of 4.3, 4.5 and 5.5 THz at the site, and 4.0 and 6.1 THz across the saddle)", "r²SCAN+rVV10": "5.7e-9, 8.9e-5, 5.4e0, 2.4e3", "PBEsol": "3.1e-12, 2.2e-7, 7.5e-2, 8.7e1", "RPBE": "2.3e-6, 1.1e-2, 1.7e2, 3.5e4", "fastest_over_slowest": "7.3e5, 4.9e4, 2.2e3, 4.0e2"}, "exchange with a surface atom": {"prefactor": "4.9e12, 4.9e12, 4.8e12, 4.8e12 (assumed to be that for hopping in the easiest direction, so these rates may be tenfold off or more)", "RPBE": "1.8e-16, 9.3e-11, 3.0e-4, 1.2e0"}}, "routes_in_r²SCAN+rVV10": {"barrier for hopping, in the easiest direction": "On the corrected potential the route has 2 moves, of 3.0 and 3.0 Å, and advances by (-3.2, -3.2) Å.", "barrier for hopping, in any other direction": "On the corrected potential the route has 2 moves, of 3.3 and 3.0 Å, and advances by (3.2, -3.1) Å."}, "sites_and_saddles_in_r²SCAN+rVV10": {"lowest site": {"place": "a fourfold hollow", "nearest_neighbours_A": "1 W at 2.53, 1 W at 2.61, 1 W at 2.62, 1 W at 2.66, 1 W at 2.86", "height_over_the_clean_slab's_outermost_atom_A": 1.35, "most_displaced_atom_of_the_slab": "W, by 0.10 Å", "adatom's_Bader_charge_e": -0.19, "adatom's_Hirshfeld_moment_muB": 3.13, "cell's_moment_muB": 4.95, "change_in_the_work_function_eV": -0.06, "atoms_around_the_adatom_A": "Fe 0.00 0.00 0.00; W -1.52 1.52 -1.34; W -1.77 -1.38 -1.34; W 1.39 1.77 -1.34; W 1.63 -1.63 -1.34; W -0.06 0.06 -2.86; W -0.11 -3.06 -2.85; W 3.06 0.11 -2.85"}, "saddle of the hop in the easiest direction": {"energy_over_the_lowest_site_eV": 1.187, "place": "a bridge", "nearest_neighbours_A": "2 W at 2.42", "height_over_the_clean_slab's_outermost_atom_A": 1.5, "most_displaced_atom_of_the_slab": "W, by 0.15 Å", "adatom's_Bader_charge_e": 0.02, "adatom's_Hirshfeld_moment_muB": 3.11, "cell's_moment_muB": 15.99, "change_in_the_work_function_eV": -0.05, "adatom's_rough_share_of_the_motion_along_the_path": 0.96, "atoms_around_the_adatom_A": "Fe 0.00 0.00 0.00; W 1.90 -0.13 -1.50; W -1.90 0.13 -1.50; W 0.02 1.54 -2.98; W -0.02 -1.54 -2.98; W 1.41 -2.88 -1.47; W -1.42 2.88 -1.47; W -1.37 -3.26 -1.49; W 1.37 3.26 -1.49"}, "saddle of the hop in another direction": {"energy_over_the_lowest_site_eV": 1.236, "place": "a bridge", "nearest_neighbours_A": "2 W at 2.43", "height_over_the_clean_slab's_outermost_atom_A": 1.98, "most_displaced_atom_of_the_slab": "W, by 0.07 Å", "adatom's_Bader_charge_e": -0.06, "adatom's_Hirshfeld_moment_muB": 3.19, "cell's_moment_muB": 16.34, "change_in_the_work_function_eV": -0.19, "adatom's_rough_share_of_the_motion_along_the_path": 0.99, "atoms_around_the_adatom_A": "Fe 0.00 0.00 0.00; W -0.15 -1.44 -1.95; W 0.15 1.45 -1.95; W -1.60 0.02 -3.46; W 1.60 -0.02 -3.46; W -2.92 -1.78 -1.96; W 2.93 1.78 -1.96"}}, "in_the_other_searches": {"RPBE": {"lowest site": {"place": "0.2 Å from a fourfold hollow", "nearest_neighbours_A": "1 W at 2.53, 1 W at 2.61, 1 W at 2.62, 1 W at 2.67, 1 W at 2.85", "size_of_the_adatom's_moment_muB": 2.69}, "saddle of the easiest hop": {"place": "a bridge", "nearest_neighbours_A": "2 W at 2.43", "size_of_the_adatom's_moment_muB": 2.88}}}, "clean_surface": {"work_function_eV": {"r²SCAN+rVV10": 4.43, "PBEsol": 4.42, "RPBE": 4.17}, "top_layer's_d_band_centre_from_the_Fermi_level_eV": {"r²SCAN+rVV10": {"W": 0.11}}, "largest_Hirshfeld_moment_of_an_atom_muB": {"r²SCAN+rVV10": 0.46, "PBEsol": 0.0, "RPBE": 0.0}}, "free_atom": {"moment_muB": {"r²SCAN+rVV10": 4.0, "PBEsol": 4.0, "RPBE": 4.0}}, "notes_on_the_results": {"doubts": ["For the clean slab, the program warned in r²SCAN+rVV10 that a lower electronic state was seen but not reached.", "The clean slab is magnetic in r²SCAN+rVV10 (up to 0.46 μB on an atom), but not in PBEsol and RPBE. That magnetism may be an error of the functional, which its values then carry."]}, "run_times": ["r²SCAN+rVV10 relaxation of a bulk metal in the DFT code (1 atoms): 9 s on 8 vCPUs (AMD EPYC).", "r²SCAN+rVV10 relaxation of a clean slab (96 atoms): 1,709 s on 16 vCPUs (AMD EPYC).", "search for sites and paths on the learned potential PET-OMat-S v1.0.0 (97 atoms): 276 s on 8 vCPUs (AMD EPYC).", "r²SCAN+rVV10 single points that steer the search in the DFT code, 7 runs (97 atoms): 52 to 155 s each on one H100.", "search for sites and paths on the learned potential PET-OMat-S v1.0.0, corrected to the DFT points so far, 5 runs (97 atoms): 94 to 2,900 s each on 8 vCPUs (AMD EPYC, Intel Xeon).", "r²SCAN+rVV10 points that settle a minimum, and its search for lower states, in the DFT code (97 atoms): 166 s on one H100.", "r²SCAN+rVV10 points that settle a saddle, and its search for lower states, in the DFT code, 2 runs (97 atoms): 182 to 198 s each on one H100.", "r²SCAN+rVV10 single point of a clean slab, with the search for lower states, in the DFT code (96 atoms): 168 s on one H100.", "r²SCAN+rVV10 states of a free atom in the DFT code (1 atoms): 74 s on 8 vCPUs (AMD EPYC).", "r²SCAN+rVV10 single points for the adatom's vibrations in the DFT code, 3 runs (97 atoms): 61 to 85 s each on one H100.", "PBEsol relaxation of a bulk metal in the DFT code (1 atoms): 8 s on 8 vCPUs (AMD EPYC).", "PBEsol relaxation of a clean slab, 2 runs (96 atoms): 51 to 537 s each on 16 vCPUs (AMD EPYC).", "PBEsol single point of a clean slab, with the search for lower states, in the DFT code (96 atoms): 509 s on 16 vCPUs (AMD EPYC).", "PBEsol states of a free atom in the DFT code (1 atoms): 20 s on 8 vCPUs (AMD EPYC).", "PBEsol points that settle a minimum, and its search for lower states, in the DFT code (97 atoms): 41 s on one H100.", "PBEsol points that settle a saddle, and its search for lower states, in the DFT code, 2 runs (97 atoms): 56 to 72 s each on one H100.", "RPBE relaxation of a bulk metal in the DFT code (1 atoms): 7 s on 8 vCPUs (AMD EPYC).", "RPBE relaxation of a clean slab, 2 runs (96 atoms): 40 to 506 s each on 16 vCPUs (AMD EPYC).", "RPBE single point of a clean slab, with the search for lower states, in the DFT code (96 atoms): 444 s on 16 vCPUs (AMD EPYC).", "RPBE states of a free atom in the DFT code (1 atoms): 76 s on 8 vCPUs (AMD EPYC).", "RPBE points that settle a minimum, and its search for lower states, in the DFT code, 5 runs (97 atoms): 40 to 52 s each on one H100.", "RPBE points that settle a saddle, and its search for lower states, in the DFT code, 14 runs (97 atoms): 45 to 161 s each on one H100.", "RPBE single points that steer the search in the DFT code, 14 runs (97 atoms): 13 to 35 s each on one H100.", "search for sites and paths on the learned potential PET-OMat-S v1.0.0, corrected to the DFT points so far, 7 runs (97 atoms): 749 to 1,622 s each on 16 vCPUs (AMD EPYC, Intel Xeon)."]}